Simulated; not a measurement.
{"series": "On chlorides, heavier halides and chlorinated surfaces, a metal atom takes 1 CH₃COO in exchange for the surface's halide", "what_changes": "the surface", "about": "These values are gathered from the members' own records, and the series may have further members that aren't given here. A pair of members is compared in the methods that have both. The methods disagree on it if two put it in opposite orders, each by more than any stated margin, and it's otherwise too close to tell if one is within that margin. Signs are counted likewise. A percentage is null where the mean size is within the margin. Agreement between methods doesn't show that they're right.", "quantities": [{"quantity": "the energy to take up the last ligand from its acid, in eV"}, {"quantity": "the energy for the atom to leave with its ligands, in eV"}, {"quantity": "the energy of the whole removal from this site, in eV"}, {"quantity": "the energy of the whole removal from the bulk crystal, in eV", "methods_and_checks": ["A model of a step in thermal atomic layer etching. Materials and reagents are varied systematically, so this pair needn't be a known or workable etch. Each value is the energy of its equation's right side less the left, so a large positive one is a very unfavourable step. What isn't in square brackets is a gas. Each gas is the one written molecule, though some would condense or form dimers, as those of Al and Ga do strongly. Plane-wave PAW DFT, with no zero-point terms. Learned potentials proposed the structures, r²SCAN+rVV10 converged them, and any other method is a single point on those. RPBE has no dispersion term, so can put a state that dispersion binds, as it does a large adsorbed molecule, far too high. This sort missed our check against the temperatures at which chlorosilanes and TiCl₄ begin to etch fluoride powders, which tests only an order. Over 17 cases, the energy of an atom's whole removal from one flat face in r²SCAN+rVV10 put 28 of 38 like pairs (74%) in the measured order, where the mark was 75% and chance gives 50%. Those cases rest on seven slabs, and no other ligand or sort of surface was tested. With two or more ligands on the atom, one search alone can miss a far lower form. "], "members": [{"member": "CuCl(110)", "note": "[Cu's share of the crystal] + CH₃COOH → Cu(CH₃COO) + HCl. It doesn't depend on the face. Its own record lists a doubt.", "r²SCAN+rVV10": 3.4, "HSE06-D3(BJ)": 3.36, "rev-vdW-DF2": 2.95, "RPBE": 2.18, "ωB97M-V": 3.05}, {"member": "CuCl₂(001)", "note": "[Cu's share of the crystal] + CH₃COOH → CuCl(CH₃COO) + HCl. It doesn't depend on the face.", "r²SCAN+rVV10": 1.95, "HSE06-D3(BJ)": 2.09, "rev-vdW-DF2": 1.65, "RPBE": 0.7}, {"member": "LaCl₃(10-10)", "note": "[La's share of the crystal] + CH₃COOH → LaCl₂(CH₃COO) + HCl. It doesn't depend on the face.", "r²SCAN+rVV10": 3.2, "HSE06-D3(BJ)": 3.38, "rev-vdW-DF2": 2.88, "RPBE": 1.31, "ωB97M-V": 3.45}, {"member": "MgCl₂(10-14)", "note": "[Mg's share of the crystal] + CH₃COOH → MgCl(CH₃COO) + HCl. It doesn't depend on the face.", "r²SCAN+rVV10": 2.43, "HSE06-D3(BJ)": 2.55, "rev-vdW-DF2": 2.15, "RPBE": 1.36, "ωB97M-V": 2.45}, {"member": "MnCl₂(10-14)", "note": "[Mn's share of the crystal] + CH₃COOH → MnCl(CH₃COO) + HCl. It doesn't depend on the face.", "r²SCAN+rVV10": 2.45, "HSE06-D3(BJ)": 2.6, "rev-vdW-DF2": 2.09, "RPBE": 1.16, "ωB97M-V": 2.59}, {"member": "NiCl₂(10-14)", "note": "[Ni's share of the crystal] + CH₃COOH → NiCl(CH₃COO) + HCl. It doesn't depend on the face.", "r²SCAN+rVV10": 2.75, "HSE06-D3(BJ)": 2.73, "rev-vdW-DF2": 2.36, "RPBE": 1.28, "ωB97M-V": 2.73}], "agreement": {"margin": 0.03, "all methods but RPBE": {"on_each_member's_sign": {"agree": 6, "disagree": 0}, "on_each_pair's_order": {"agree": 13, "disagree": 2}}, "all methods": {"on_each_member's_sign": {"agree": 6, "disagree": 0}, "on_each_pair's_order": {"agree": 10, "disagree": 4, "too_close_to_tell": 1}}, "HSE06-D3(BJ) against r²SCAN+rVV10": {"on_each_member's_sign": {"agree": 6, "disagree": 0}, "on_each_pair's_order": {"agree": 13, "disagree": 0, "too_close_to_tell": 2}, "mean_difference": 0.0883, "mean_absolute_difference_as_percent_of_the_mean_size": 4.0, "mean_absolute_difference_in_changes_between_members_as_percent_of_their_mean_size": 16.5}, "rev-vdW-DF2 against r²SCAN+rVV10": {"on_each_member's_sign": {"agree": 6, "disagree": 0}, "on_each_pair's_order": {"agree": 14, "disagree": 0, "too_close_to_tell": 1}, "mean_difference": -0.35, "mean_absolute_difference_as_percent_of_the_mean_size": 13.0, "mean_absolute_difference_in_changes_between_members_as_percent_of_their_mean_size": 11.8}, "ωB97M-V against r²SCAN+rVV10": {"on_each_member's_sign": {"agree": 5, "disagree": 0}, "on_each_pair's_order": {"agree": 8, "disagree": 1, "too_close_to_tell": 1}, "mean_difference": 0.008, "mean_absolute_difference_as_percent_of_the_mean_size": 5.5, "mean_absolute_difference_in_changes_between_members_as_percent_of_their_mean_size": 50.6}, "RPBE against r²SCAN+rVV10": {"on_each_member's_sign": {"agree": 6, "disagree": 0}, "on_each_pair's_order": {"agree": 11, "disagree": 2, "too_close_to_tell": 2}, "mean_difference": -1.36, "mean_absolute_difference_as_percent_of_the_mean_size": 50.6, "mean_absolute_difference_in_changes_between_members_as_percent_of_their_mean_size": 49.6}}}]}